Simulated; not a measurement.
{"material": "Fm-3m Pt(100) on P4/mmm CoPt(001)", "family": "joints between two conductors", "design": {"substrate": "CoPt", "film": "Pt", "fit": 1}, "method": "One abrupt interface between two stoichiometric slabs in vacuum, at 0 K, with the film strained to the substrate. Indices are on the axes of each space group's standard setting. Each crystal was relaxed beforehand in r²SCAN+rVV10 in VASP. The learned potential PET-MAD ranked its faces and endings, and with D3 chose the arrangement, and but for magnetic metals and some other magnets set the film's thinning and inner displacements and each slab's far face, which DFT holds as they are. r²SCAN+rVV10 in our DFT code (PAW, 480 eV, dipole correction) relaxed up to 6 Å on each side of the interface, and the same atoms of each slab alone, for up to three pairs of endings. The values are those of the pair with the highest work of separation less the cost of its two cuts, which is the potential's less what the bare slabs gain in DFT.", "check_against_measurements": {"summary": "The works were compared with published values for 30 pairs. The 6 pairs of solid elements, whose values rest on estimated surface energies, were 0.27 J/m² off (root mean square), but the 24 of a metal on a carbide, nitride or boride, mostly measured as liquid drops and then raised by 28% (the median by which the solid metals' calculated surface energies exceed their liquids' measured surface tensions), were 1.3 J/m² too high on average, and their differences hardly beat predicting none (1.15 against 1.26 J/m²). The work functions of 41 faces, nearly all of elements, were 0.31 eV off, and 0.11 eV too low on average. Works between other compounds, and the distance, are unchecked. About a fifth of the library was added after this comparison: most of its magnets, ordered alloys and semimetals, every crystal of over 24 atoms, and those with Pr, Nd or a noble gas.", "properties": {"work of separation": {"bar": "missed, with an error in a change of 1.18 J/m², against a bar of 0.45 and 1.44 for predicting no change", "least_change_taken_as_resolved": "1.45 J/m²"}, "contact potential": {"bar": "missed, with an error in a change of 0.41 eV, against a bar of 0.30 and 0.82 for predicting no change", "least_change_taken_as_resolved": "0.45 eV"}}}, "warnings": ["Nothing tests how far the two crystals would react in time, or whether this interface could be grown. Other faces, endings or oxygen contents can give very different values."], "substrate": {"formula": "CoPt", "space_group": "P4/mmm", "lattice_lengths_A": [2.672, 2.672, 3.711], "face": "(001)", "cells_in_the_ending": 1, "outer_planes_before_relaxing": "Co, Pt at 1.9 Å", "on_the_relaxed_bare_face": "each element's outermost atom lies at a depth of 0.0 Å for Co and 1.8 Å for Pt", "bare_work_function_eV": 4.44}, "film": {"formula": "Pt", "space_group": "Fm-3m", "lattice_lengths_A": [3.935, 3.935, 3.935], "face": "(100)", "cells_in_the_ending": 1, "outer_planes_before_relaxing": "Pt, Pt at 2.0 Å", "note": "The lattice lengths are the unstrained crystal's, and the bare levels the strained film's.", "bare_work_function_eV": 5.9}, "fit": "1 cell of Pt(100) on 1 of CoPt(001), with [01-1] along [100], in 7.1 Å² and 14 atoms; the film is strained by −4.0% and −4.0% in the plane and +5.5% along its normal", "values": {"work_of_separation_J_per_m2": 5.93, "shortest_distance_across_A": 2.61, "contact_potential_eV": 1.45}, "standard_errors": {}, "definitions": {"work_of_separation_J_per_m2": "The energy to part the interface into two relaxed slabs, with the film still strained.", "shortest_distance_across_A": "The shortest distance between an atom of the substrate and one of the film.", "contact_potential_eV": "The film's work function less the substrate's, on the bare faces that join."}, "search": ["the learned potential PET-MAD, with D3's dispersion, relaxed 32 placings of 2 pairs of endings, and has a work of separation of 6.13 J/m² for this one", "CoPt ends, before relaxing and in one cell of its face, in Co, Pt at 1.9 Å", "the potential has no spin, and was given Ni in place of Co", "in the search, ferromagnetic CoPt kept its bulk's structure throughout"], "other_endings": ["in the same DFT with CoPt ending in Pt, Co at 1.9 Å, which ranks 1.50 J/m² behind: contact potential +0.69 eV and work of separation 4.39 J/m², with a bare work function of 5.21 eV for CoPt and Pt–Pt nearest across (its joined cell's furthest atom, of Pt, moved 0.07 Å)"], "bonding": "shortest distance across 2.61 Å (Pt–Co, the film's atom first); contacts within 1.17 times their covalent radii and 0.7 Å of both atoms' shortest: Pt–Co 56.0 per nm² at 2.61 Å", "structure": {"cell_A": [[2.672, 0.0, 0.0], [0.0, 2.672, 0.0], [0.0, 0.0, 38.4]], "symbols": "Pt Co Pt Co Pt Co Pt Co Pt Pt Pt Pt Pt Pt", "substrate_atoms": 8, "positions_from_the_learned_potential_A": [[1.34, 1.34, 6.67], [0.0, 0.0, 8.53], [1.34, 1.34, 10.38], [0.0, 0.0, 12.24], [1.34, 1.34, 14.09], [0.0, 0.0, 15.95], [1.34, 1.34, 17.8], [0.0, 0.0, 19.66], [2.67, 2.66, 31.73], [1.33, 1.32, 29.7], [2.67, 2.66, 27.63], [1.33, 1.33, 25.57], [2.67, 2.67, 23.5], [1.34, 1.34, 21.42]], "relaxed_positions_A": [[1.34, 1.34, 6.67], [0.0, 0.0, 8.53], [1.34, 1.34, 10.38], [0.0, 0.0, 12.24], [1.34, 1.34, 14.09], [-0.0, -0.0, 15.93], [1.34, 1.34, 17.76], [-0.0, -0.0, 19.62], [2.67, 2.66, 31.81], [1.33, 1.33, 29.78], [2.67, 2.66, 27.71], [1.33, 1.33, 25.62], [2.67, 2.67, 23.53], [1.34, 1.33, 21.42]], "largest_force_eV_per_A": 0.023}, "run_times": ["structure search with the learned potential PET-MAD and D3 (14 atoms): 78 s on 16 vCPUs (AMD EPYC).", "r²SCAN+rVV10 relaxation of a slab in our DFT code, 5 runs (6 to 14 atoms): 14 to 59 s each on 16 vCPUs (AMD EPYC, Intel Xeon).", "r²SCAN+rVV10 single point of a slab in our DFT code, 5 runs (6 to 14 atoms): 18 to 129 s each on 16 vCPUs (AMD EPYC, Intel Xeon)."]}